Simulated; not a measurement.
{"what": "Modifying a surface, as before an etch: added Br, on bare GaAs(110)", "coverage": "12 Br atoms in the cell, which is 8.9 per nm², or 2 for each (1×1) cell of the unreconstructed face", "series": "The coverage changes, through 2, 4, 6, 8, 12, 16, 18 and 24 in the cell.", "method": "Plane-wave PAW DFT in our DFT code, with a smooth cutoff centred on 570 eV, a Γ-centred 3×3 mesh, a dipole correction, and Gaussian smearing of 0.02 eV, extrapolated to zero. Slabs and gases were relaxed in r²SCAN+rVV10. RPBE, rev-vdW-DF2 and HSE06 are single points on the r²SCAN+rVV10 structures and lattice, and of those only rev-vdW-DF2 has dispersion. The cell keeps the untreated lattice, so a modified layer can be strained. Energies have no zero-point, thermal or spin–orbit terms, and none is a barrier. Each slab's energy had a search for lower electronic states, spin-polarised ones included (a lighter one in HSE06). Each gas is the lowest of a few shapes, in each functional's own lowest spin, which needn't be the measured ground state.", "starting_surface": "Ga₃₀As₃₀, over 135.3 Å². The slab was cut from the bulk crystal, with 5 atomic layers and a bare, relaxed back. The lowest 2 are held.", "search": "Basin hopping with short anneals, on the learned potentials PET-MAD-XS and PET-MAD-S (1.6), which have no spin, tried 15,068 structures, with the added atoms on the surface, in its bonds and beneath it. From the lowest, 200 more were tried on another learned potential. The lowest structures on like materials, at a lower coverage (repeated at other sites), at a neighbouring coverage (after a further search) and with other added elements were also tried here, first on a learned potential. The structure shown was missed by this coverage's own search, and found by a further search from a neighbouring coverage's lowest. The surface's own atoms could move, but none was added or lost. A structure didn't count if a molecule had come off, if two like added atoms had bonded, if one lay among the held atoms, or if it stood over 6 Å above the starting top. DFT calculated 23 of them and relaxed 21, with PET-MAD-S choosing the optimiser's steps. The lowest in this cell needn't be the real surface's form, nor one that it can reach.", "known_errors": "This kind's check against measurements passed for structures, and missed for energies and levels. In r²SCAN+rVV10, 25 bond lengths of adatoms on metals, Si and Ge were off by a mean 1.3% (0.03 Å), and the commonest site was right in all 30 layers, though for I on Ni(100) the lowest structure was a rebuilt one, and not the measured overlayer. It overbound H, O, Cl and I on metals by a mean 12% of the bond to the free atom (0.41 eV in 14 cases, against a mark of 8%), and by 28% in the four with a halogen. On those 14, rev-vdW-DF2 erred by 12% and RPBE by 5%. They take the lowest calculated coverage, which can be below the measured one. In r²SCAN+rVV10, eight changes of a work function, ionisation energy or electron affinity were off by a mean 38% (0.51 eV, against a mark of 25%), and 11 of 12 measured signs were right. The largest error was 87% (2.6 eV), for O on diamond, where the search found a rebuilt layer that the real surface needn't have. No binding energy was checked on a semiconductor. Against nine measured enthalpies of reactions among main-group gases, the bare electronic energies were off by a mean 2% (0.16 eV) in r²SCAN+rVV10, 8% in RPBE, 5% in rev-vdW-DF2 and 2% in HSE06. Against four of tungsten's fluorides, which also lack spin–orbit coupling, r²SCAN+rVV10 overbound by a mean 7% (0.9 eV). Removal energies haven't been checked against measurements, and aren't etch rates. They can jump by several eV between coverages, with how well the hole heals. Of about 1,600 whose remaining atoms another calculation also reached, a fifth were over 10% lower with the rest in its lowest known form. RPBE's removal energies can be far below the others'. In one test each on Si, TiN and HfO₂, relaxing the slabs in RPBE at its own volume raised them by 1, 5 and 19% (up to 0.65 eV), which closed under a fifth of that difference. A second search, twice as hard and from another seed, ended over 0.05 eV a cell above or below the first in 3 of 78 plain overlayers, and in 33 of 76 rebuilt layers. Those 33 differed by a median 3% of the mean reaction energy (0.04 eV), and four by over 10%. On the same structures and one k-point, VASP differed from our DFT code by a mean 0.7% in both 173 reaction energies (0.01 eV) and 100 removal energies (0.03 eV). Lower structures can still have been missed. A rebuilt layer's shift of levels depends on the structure that its search ended in, which all the methods share. In 76 such layers a second search moved it by a mean 22% (0.24 eV) in r²SCAN+rVV10, and by up to 2 eV, with a change of sign. It moved 78 plain overlayers' shifts by a mean 4%, and seven of those by 0.05 to 0.5 eV.", "lowest_structure_in_r²SCAN+rVV10": "Back bonds broken in the cell: 14. Added atoms that lie beneath a neighbour: 2. Atoms other than H, N, O, S and halogens that lie over 1.2 Å from the starting places that they best match: 4 As (up to 8.0 Å; 4 lifted by over 1.5 Å, and at most 5.6) and 2 Ga (up to 7.2 Å; 2 lifted by over 1.5 Å, and at most 4.1). New bonds among the surface's own atoms: 5 As–As and 3 As–Ga.", "reaction_energies_eV (negative is downhill)": [{"reaction": "1/2 Br₂(g) → Br(surface)", "mean_from_the_starting_surface": {"r²SCAN+rVV10": -1.53, "RPBE": -1.12, "rev-vdW-DF2": -1.4, "HSE06": -1.31}, "methods_on_its_sign": "they agree", "mean_from_8_to_12_in_the_cell": {"r²SCAN+rVV10": -1.13, "RPBE": -0.94, "rev-vdW-DF2": -1.07, "HSE06": -0.99}}, {"reaction": "Br(g) → Br(surface)", "mean_from_the_starting_surface": {"r²SCAN+rVV10": -2.7, "RPBE": -2.23, "rev-vdW-DF2": -2.64, "HSE06": -2.44}, "methods_on_its_sign": "they agree"}, {"reaction": "HBr(g) → Br(surface) + 1/2 H₂(g)", "mean_from_the_starting_surface": {"r²SCAN+rVV10": -1.01, "RPBE": -0.64, "rev-vdW-DF2": -0.95, "HSE06": -0.76}, "methods_on_its_sign": "they agree"}], "taking_off_an_atom": {"about": "The energy to take one atom of the surface into the gas, alone or with ligands from within 5 Å. PET-MAD-S ranked up to 12 unlike atoms that have enough within that reach, mostly with only their own and the nearest others, and DFT relaxed what the easiest of those left behind. That had no further search, so each value is an upper bound on its reaction's energy in this cell. A lone atom was taken from a modified site. Bonds and moves are net changes, since a like atom can drop into the hole. Only these products were tried.", "from_this_surface": [{"leaves_as": "GaBr₃(g)", "its_unpaired_electrons_in_r²SCAN+rVV10": 0, "energy_eV": {"r²SCAN+rVV10": 1.07, "RPBE": -0.13, "rev-vdW-DF2": 0.95, "HSE06": 0.31}, "methods_on_the_sign": "they disagree, though the two with dispersion agree", "bonds_cut": {"Ga–Br": 1}, "its_ligands": "It had 3 of its 3 ligands already.", "atoms_tried": 1, "largest_move_of_the_rest_Å": 0.77}, {"leaves_as": "AsBr₃(g)", "its_unpaired_electrons_in_r²SCAN+rVV10": 0, "energy_eV": {"r²SCAN+rVV10": 3.57, "RPBE": 2.08, "rev-vdW-DF2": 3.04, "HSE06": 2.96}, "methods_on_the_sign": "they agree", "bonds_cut": {"As–As": 3, "Ga–Br": 4, "As–Br": 1}, "net_bonds_gained_by_the_rest": {"Ga–Ga": 1, "As–As": 1, "Ga–Br": 1}, "its_ligands": "It had none of its 3 ligands, and took 3 from other atoms.", "atoms_tried": 3, "largest_move_of_the_rest_Å": 3.16, "with_the_rest_in_its_lowest_known_form": {"about": "Another calculation reached a lower structure of the remaining atoms, by taking AsBr₃ off the surface with added Br (12 in the cell), in another structure of that surface. Getting there from this one may take several hops, which weren't calculated.", "energy_eV": {"r²SCAN+rVV10": 3.15, "RPBE": 2.14, "rev-vdW-DF2": 2.84, "HSE06": 2.66}}}, {"leaves_as": "GaBr(g)", "its_unpaired_electrons_in_r²SCAN+rVV10": 0, "energy_eV": {"r²SCAN+rVV10": 3.9, "RPBE": 2.52, "rev-vdW-DF2": 3.17, "HSE06": 3.35}, "methods_on_the_sign": "they agree", "bonds_cut": {"Ga–Br": 3}, "net_bonds_gained_by_the_rest": {"As–Br": 1, "Br–Br": 1, "As–Ga": -1}, "its_ligands": "It had 1 of its 1 ligand already.", "atoms_tried": 1, "largest_move_of_the_rest_Å": 2.02, "with_the_rest_in_its_lowest_known_form": {"about": "Another calculation reached a lower structure of the remaining atoms, by taking GaBr off the surface with added Br (12 in the cell), in another structure of that surface. Getting there from this one may take several hops, which weren't calculated.", "energy_eV": {"r²SCAN+rVV10": 3.34, "RPBE": 2.3, "rev-vdW-DF2": 2.62, "HSE06": 2.93}}}], "from_the_starting_surface": [{"leaves_as": "Ga(g)", "its_unpaired_electrons_in_r²SCAN+rVV10": 1, "energy_eV": {"r²SCAN+rVV10": 5.01, "RPBE": 3.89, "rev-vdW-DF2": 4.36, "HSE06": 4.7}, "methods_on_the_sign": "they agree", "bonds_cut": {"As–Ga": 3}, "net_bonds_gained_by_the_rest": {"As–As": 1}, "atoms_tried": 2, "largest_move_of_the_rest_Å": 1.27}]}, "the_modified_layer": {"about": "All in r²SCAN+rVV10, as means over each group. For the surface's own atoms, two numbers are the values before and after the modification. Bonds are judged by distance. A back bond joins two of the starting surface's atoms, other than H and terminal groups, and counts as broken once it's 25% longer or another atom has gone into it. ICOHP (more negative for a stronger covalent bond, and not a bond energy) and the bond order ICOBI come from our DFT code's own, still provisional projection, and compare only between bonds of the same elements. Bader's charges are left out where their basins are in doubt. Löwdin's depend on the projection, and show only trends.", "added_atoms": [{"atoms": "6 Br, bonded to 2 Ga", "height_over_those_Å": 1.06, "Bader_charge_e": -0.51, "Löwdin_charge_e": -0.04, "Br–Ga": {"length_Å": 2.523, "range_Å": [2.47, 2.59], "ICOHP_eV": -4.02, "ICOBI": 0.61}}, {"atoms": "3 Br, bonded to 1 Ga", "height_over_those_Å": 1.86, "Bader_charge_e": -0.53, "Löwdin_charge_e": -0.21, "Br–Ga": {"length_Å": 2.313, "ICOHP_eV": -6.14, "ICOBI": 0.92}}, {"atoms": "2 Br, bonded to 1 Ga, with at least one of those over 0.6 Å above it", "height_over_those_Å": -1.18, "Bader_charge_e": -0.53, "Löwdin_charge_e": -0.23, "Br–Ga": {"length_Å": 2.301, "ICOHP_eV": -6.15, "ICOBI": 0.91}}, {"atoms": "1 Br, bonded to 1 As and 1 Ga", "height_over_those_Å": 1.31, "Bader_charge_e": -0.44, "Löwdin_charge_e": -0.12, "Br–As": {"length_Å": 2.653, "ICOHP_eV": -2.19, "ICOBI": 0.47}, "Br–Ga": {"length_Å": 2.5, "ICOHP_eV": -4.02, "ICOBI": 0.57}}], "lowest_and_highest_added_atom_over_the_starting_top_Å": [-0.31, 5.01], "mean_distance_to_the_nearest_like_added_atom_Å": {"Br": 3.77}, "the_surface's_atoms": [{"atoms": "1 lifted As, bonded to 1 Br of the added atoms", "rise_Å": 3.71, "Bader_charge_e": [-0.63, 0.27], "change_of_Löwdin_charge_e": 0.46, "back_bonds_an_atom": {"before": 3.0, "kept": 0.0, "broken": 3.0, "new": {"As": 2.0, "Ga": 1.0}}}, {"atoms": "4 Ga, bonded to 1 Br of the added atoms", "rise_Å": -0.22, "Bader_charge_e": [0.73, 0.82], "change_of_Löwdin_charge_e": 0.09, "back_bonds_an_atom": {"before": 4.0, "kept": 3.0, "broken": 1.0}, "kept_back_bonds": {"to": "As", "length_Å": [2.46, 2.438], "ICOHP_eV": [-4.89, -5.13], "ICOBI": [0.786, 0.849]}}, {"atoms": "4 Ga, bonded to 2 Br of the added atoms", "rise_Å": 0.26, "Bader_charge_e": [0.68, 0.99], "change_of_Löwdin_charge_e": 0.02, "back_bonds_an_atom": {"before": 3.0, "kept": 2.0, "broken": 1.0}, "kept_back_bonds": {"to": "As", "length_Å": [2.415, 2.417], "ICOHP_eV": [-5.4, -5.2], "ICOBI": [0.914, 0.847]}}, {"atoms": "1 lifted Ga, bonded to 2 Br of the added atoms", "rise_Å": 2.39, "Bader_charge_e": [0.68, 0.92], "change_of_Löwdin_charge_e": -0.05, "back_bonds_an_atom": {"before": 3.0, "kept": 0.0, "broken": 3.0, "new": {"As": 3.0}}}, {"atoms": "1 lifted Ga, bonded to 4 Br of the added atoms", "rise_Å": 4.13, "Bader_charge_e": [0.68, 1.41], "change_of_Löwdin_charge_e": 0.23, "back_bonds_an_atom": {"before": 3.0, "kept": 0.0, "broken": 3.0}}], "broken_back_bonds_in_the_cell": 14}, "levels_eV": {"about": "The edges are the highest filled and lowest empty levels on the mesh, from the vacuum over the top face. The whole slab's are often states of its untreated back, so the upper half's take only levels with a third or more of their weight above about the starting slab's middle, and can jump by 1 eV or more as a level crosses that share. They are a thin slab's, which may be surface states, and aren't the bulk's ionisation energy or electron affinity.", "edges": {"r²SCAN+rVV10": {"before": {"whole_slab": [-5.17, -4.08], "upper_half": [-5.17, -4.08]}, "after": {"whole_slab": [-5.39, -4.04], "upper_half": [-5.81, -3.87]}}, "HSE06": {"before": {"whole_slab": [-5.33, -3.91], "upper_half": [-5.33, -3.91]}, "after": {"whole_slab": [-5.6, -3.9], "upper_half": [-6.04, -3.69]}}}, "rise_of_the_vacuum_level_over_the_held_atoms'_potential": {"r²SCAN+rVV10": 0.15, "RPBE": 0.2, "rev-vdW-DF2": 0.18, "HSE06": 0.2}}, "other_structures": {"others_that_r²SCAN+rVV10_relaxed_to_within_0.01_to_0.2_eV_a_cell": 1, "some_with_other_sites_or_bonds (which needn't be the next lowest)": [{"r²SCAN+rVV10_energy_above_this_one_eV_a_cell": 0.0, "added_atoms": "5 Br bonded to 2 Ga; 4 Br bonded to 1 Ga; 1 Br bonded to 1 As; 1 Br bonded to 1 Ga, with at least one of those over 0.6 Å above it; 1 Br bonded to 2 Ga, with at least one of those over 0.6 Å above it. Broken bonds of the surface's own: 14. New ones: 8."}, {"r²SCAN+rVV10_energy_above_this_one_eV_a_cell": 0.89, "added_atoms": "6 Br bonded to 2 Ga; 4 Br bonded to 1 As; 2 Br bonded to 1 Ga. Broken bonds of the surface's own: 12. New ones: 6."}, {"r²SCAN+rVV10_energy_above_this_one_eV_a_cell": 1.04, "added_atoms": "6 Br bonded to 1 Ga; 3 Br bonded to 2 Ga; 2 Br bonded to 1 As; 1 Br bonded to 2 Ga, with at least one of those over 0.6 Å above it. Broken bonds of the surface's own: 9. New ones: 5."}]}, "structure": {"about": "Relaxed in r²SCAN+rVV10, in Cartesian Å, and without its 36 deepest atoms.", "cell": [[11.98, 0.0, 0.0], [0.0, 11.295, 0.0], [0.0, 0.0, 28.0]], "added": ["Br 1.75 6.44 15.47", "Br 10.00 6.17 15.35", "Br 11.72 8.66 13.05", "Br 0.02 4.80 12.43", "Br 3.92 4.62 12.22", "Br 7.91 10.07 12.09", "Br 8.15 4.42 12.07", "Br 4.04 10.01 12.00", "Br 2.10 1.42 10.17", "Br 9.89 1.40 10.16", "Br 2.06 7.14 10.16", "Br 9.91 7.13 10.15"], "others": ["As 6.73 8.12 16.08", "As 6.18 5.85 15.26", "As 5.02 7.77 14.39", "As 7.85 7.16 14.17", "Ga 0.04 6.55 13.92", "Ga 6.04 8.43 12.18", "As 5.98 1.72 10.48", "Ga 4.04 5.66 10.16", "As 6.01 7.12 10.14", "Ga 7.95 5.63 10.11", "Ga 4.23 0.17 9.96", "Ga 7.74 0.19 9.96", "As 11.98 4.37 8.55", "As 0.00 10.03 8.54", "Ga 5.98 2.79 8.28", "As 3.98 4.22 8.21", "As 8.01 9.88 8.18", "As 8.00 4.20 8.17", "As 3.97 9.88 8.16", "Ga 5.99 8.52 8.13", "Ga 1.88 2.93 8.09", "Ga 1.87 8.58 8.07", "Ga 10.11 2.93 8.07", "Ga 10.12 8.58 8.07"]}, "run_times": ["r²SCAN+rVV10 relaxation of the starting surface in our DFT code, with other functionals' single points (60 atoms): 781 s on 16 vCPUs (AMD EPYC).", "r²SCAN+rVV10 relaxations of a gas in our DFT code, with other functionals' single points, 8 runs (1 to 4 atoms): 29 to 657 s each on 8 vCPUs (AMD EPYC, Intel Xeon).", "relaxations with the treatment undone, on the learned potential PET-MAD-S (1.6): 41 s on 16 vCPUs (AMD EPYC 9755).", "r²SCAN+rVV10 relaxations of the surfaces that products leave behind, in our DFT code, with other functionals' single points (59 atoms): 2,454 s on 16 vCPUs (AMD EPYC).", "HSE06 single points in our DFT code, from r²SCAN+rVV10's states (60 atoms): 89 s on one H200.", "basin hopping on the learned potentials PET-MAD-XS and PET-MAD-S (1.6), 4 runs (72 atoms): 1,371 to 1,837 s each on 16 vCPUs (AMD EPYC, Intel Xeon).", "random changes to structures, with no calculation: 4 s on 4 vCPUs (AMD EPYC).", "relaxations with a learned potential, and not DFT, 6 runs (72 atoms): 1 to 11 s each on one shared H100.", "r²SCAN+rVV10 relaxations of a coverage's candidates in our DFT code, with other functionals' single points, 4 runs (72 atoms): 784 to 17,630 s each on 16 vCPUs (AMD EPYC, AMD EPYC 9755, Intel Xeon, Intel Xeon 6975P-C).", "r²SCAN+rVV10 relaxations of the surfaces that products leave behind, in our DFT code, with other functionals' single points (68 atoms): 9,250 s on 32 vCPUs (AMD EPYC 9755).", "HSE06 single points in our DFT code, from r²SCAN+rVV10's states (72 atoms): 184 s on one H100."]}